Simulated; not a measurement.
{"formula": "AlH3", "space_group": "R-3c", "property": "relaxed structure and ground state", "method": {"name": "rVV10", "program": "VASP 6.6.1", "in_general": "The crystal is relaxed with density functional theory in VASP, a plane-wave PAW code, using rVV10, a nonlocal van der Waals functional, with spin. DFT starts from a learned potential's guess (PET-MAD or PET-OMat) where that lies near the starting structure, and from the starting structure too where the guess goes far. A few collinear magnetic orders are tried wherever a moment survives, and the relaxation keeps the starting symmetry unless such an order lowers it. All this is at 0 K, for perfectly ordered crystals, without zero-point energy, spin–orbit coupling or a Hubbard U. VASP gives the energies, forces and stresses, and our own optimiser moves the atoms and the cell, with the stress corrected for the finite cutoff."}, "values": {"volume_Å3_per_atom": 8.64, "density_g_per_cm3": 1.44, "formation_energy_eV_per_atom": -0.082, "band_gap_eV": 2.16, "least_direct_gap_eV": 2.28, "magnetic_order": "none"}, "structure": {"cell": {"a": 4.497, "c": 11.832}, "sites": [["Al", "6b", 0, 0, 0], ["H", "18e", 0.3791, 0, 0.25]], "relaxed_in": "rVV10", "starting_structure": "a calculated one from the Materials Project", "before_relaxation": {"space_group": "R-3c", "cell": {"a": 4.407, "c": 11.711}, "sites": [["Al", "6b", 0, 0, 0], ["H", "18e", 0.3674, 0, 0.25]]}}, "notes_on_the_results": {"notes": ["Relaxed AlH₃: space group R-3c, 8 atoms in the primitive cell, 8.64 Å³ per atom, 1.44 g/cm³", "Neighbours: Al has 6 H at 1.72 Å [AlH₆ octahedron]. H has 2 Al at 1.72 Å (143° apart). The shortest Al–Al distance is 3.26 Å.", "Formation energy: −0.082 eV per atom, from fcc Al (space group Fm-3m) and H₂ molecules.", "Magnetism: no moments survive from a start with parallel spins.", "Band gap (rVV10): 2.16 eV, indirect, from a point near k = (0, 0.29, 0.79) to Γ. The least direct gap is 2.28 eV, at Γ. Here k is in the reciprocal axes of the conventional cell."]}, "run_times": {"this_calculation": ["VASP, rVV10 single point, 2 runs (8 atoms): 10 s (4×4×4 k-mesh, spin-polarised, light settings) and 10 s (7×7×7 k-mesh) on 16 vCPUs (AMD EPYC).", "The learned potential PET-OMat, finite-difference Hessian to precondition DFT's relaxation (8 atoms): 11 s on 4 vCPUs (AMD EPYC).", "VASP, rVV10 relaxation (8 atoms, 4×4×4 k-mesh, 3 steps): 29 s on 16 vCPUs (AMD EPYC).", "VASP, rVV10 single point with band energies (8 atoms, 5×5×5 k-mesh, bands at 135 k-points): 23 s on 16 vCPUs (Intel Xeon).", "Together these used 20 vCPU-minutes."]}}